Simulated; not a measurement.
{"formula": "Mn2GeSe4", "space_group": "Pnma", "property": "Bader charges", "method": {"name": "r²SCAN, with Bader's analysis of the density", "program": "our DFT code", "known_error": "In our tests on over 100 crystals, our DFT code's and VASP's mean charges of an element differed by 0.01 e in the median, and by about 0.3 e at most, in perchlorates, where our DFT code's match a calculation with all the electrons."}, "notes": ["A Bader charge is not an oxidation state: in a salt it's usually smaller, and in an alloy it also counts how the atoms share the space.", "Our own script averages the atoms' charges, and gives any maximum of the density on a bond between two like atoms of a non-metal or metalloid to those atoms.", "The remaining notes are on the crystal's structure and ground state.", "A non-collinear magnetic order, of which none was calculated, may be lower.", "r²SCAN can choose the wrong magnetic order, or give one to a crystal that really has none."], "caution": "The crystal's structure or ground state is in some doubt; see the notes after the results.", "values": {"mean_charges_e": {"Mn": 1.2, "Ge": 1.04, "Se": -0.86}, "mean_basin_volumes_Å3": {"Mn": 12.8, "Ge": 15.8, "Se": 30.7}}, "structure": {"cell": {"a": 13.373, "b": 7.771, "c": 6.324}, "sites": [["Mn", "4a", 0, 0, 0], ["Mn", "4c", 0.2309, 0.25, 0.4962], ["Ge", "4c", 0.4119, 0.25, 0.9121], ["Se", "4c", 0.0732, 0.25, 0.7472], ["Se", "4c", 0.4074, 0.25, 0.2823], ["Se", "8d", 0.1686, 0.5128, 0.2458]], "relaxed_in": "r²SCAN", "starting_structure": "a measured one from the Crystallography Open Database"}, "ground_state": {"method": "r²SCAN", "program": "our DFT code", "energy_above_hull_meV_per_atom": 6, "magnetic_order": "antiferromagnetic"}, "notes_on_the_results": {"notes": ["The remaining notes are on the crystal's structure and ground state.", "Without a U, the gap in r²SCAN of a compound with moments on an open d shell can be several times too narrow."]}, "run_times": {"this_property": ["Our DFT code, r²SCAN single point with Bader charges (28 atoms, 72 k-points, spin-polarised): 1.8 min on 16 vCPUs (AMD EPYC)."]}}